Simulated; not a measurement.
{"formula": "Mg4Rh7Ge6", "space_group": "Im-3m", "property": "optical response and colour of a metal", "method": {"name": "r²SCAN", "program": "dft", "known_error": "In our tests on 21 metals, its reflectance near 633 nm missed the measured one by 4 percentage points in the median, but by 19 to 28 in copper, TiN and AuAl₂, and in an earlier test by 38 in VN."}, "notes": ["The spectrum is that of independent particles, without local fields or spin–orbit coupling. The free electrons' damping isn't calculated, but taken as 0.1 eV. The transitions between bands are smeared by 0.1 eV, and their lifetimes, which would smooth peaks and dips, are left out.", "A reflectance is a flat surface's at normal incidence, and the colour is that of its mirror reflection in daylight. They and ε are means over polarisations. The film is free-standing and has that mean ε, and the sunlight is AM1.5G. The sphere is far smaller than the wavelength, and a value for a range is a mean over photon energy.", "The lowest plasmon is taken as the first energy at which ε₁ rises through zero with an ε₂ under 2, or under 5 if that zero is sharp. The strongest peak of energy loss can lie far higher. Over 8 eV ε₁ often grazes zero, so the plasmon can be many eV wide, and another zero could have counted. Its energy hasn't been tested against measurement."], "structure": {"cell": {"a": 8.073}, "sites": [["Mg", "8c", 0.25, 0.25, 0.25], ["Rh", "2a", 0, 0, 0], ["Rh", "12d", 0.25, 0, 0.5], ["Ge", "12e", 0.3135, 0, 0]], "relaxed_in": "r²SCAN", "starting_structure": "a calculated one from the Alexandria database"}, "values": {"unscreened_plasma_energy_of_free_electrons_eV": 3.47, "lowest_plasmon_eV": 18.17, "interband_onset_eV": null, "reflectance_percent": {"450 nm": 53, "550 nm": 51, "633 nm": 53, "650 nm": 52}, "permittivity_at_633_nm": {"ε1": 4.6, "ε2": 23}, "interband_ε2": {"0.5 eV": 78, "0.75 eV": 35, "1 eV": 19, "1.25 eV": 21, "1.5 eV": 23, "2 eV": 23, "3 eV": 15, "5 eV": 7.2}, "colour_CIELAB": {"L*": 78, "a*": 0, "b*": -1, "C*": 1}, "sunlight_absorbed_by_an_opaque_piece_percent": 45, "daylight_through_a_10_nm_film_percent": 22, "absorption_of_a_small_sphere_in_water_um2_per_um3": {"400 to 700 nm": 14, "700 to 1350 nm": 5.9}, "mean_interband_ε2_from_800_to_2500_nm": 29}, "ground_state": {"method": "r²SCAN", "program": "dft", "energy_above_hull_meV_per_atom": 15, "magnetic_order": "none"}, "notes_on_the_results": {"notes": ["The mean ε₁ first rises through zero at 1.07 eV, but with an ε₂ of 19 that is too damped to count as a plasmon. The lowest zero that is sharp, or has little loss, is the plasmon at 18.17 eV.", "The mean ε₂ of the transitions between bands is already over 1 at 0.3 eV, the lowest energy that is looked at, so no onset is given. A clear window, in which it stays under 1 just above the plasmon, is looked for only where the plasmon lies under 5 eV.", "The absorption of a small sphere of it in water has no strong, clear peak between 0.5 and 5 eV, but rises to 60 μm² per μm³ by 5 eV. The sphere's plasmon needs ε₁ near −3.5 and a small ε₂."]}, "run_times": {"this_property": ["r²SCAN single point with independent-particle optics (17 atoms, 7×7×7 k-mesh, 240 bands, k·p interpolation between the k-points): 2.5 min on 4 vCPUs (AMD EPYC)."]}}